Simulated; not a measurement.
{"formula": "Ba2La4Ti5O18", "space_group": "R3m", "property": "effective masses", "method": {"name": "r²SCAN without spin–orbit coupling or phonons, as the bare bands' conductivity masses, averaged over each edge's carriers at 300 K", "program": "The DFT code and BoltzTraP2 26.3.1", "known_error": "We have no test on bands as narrow as its holes', whose masses depend strongly on the functional, and whose real carriers often hop as small polarons, while in our tests the electrons' masses of 12 semiconductors were 8% off HSE06's."}, "notes": ["A carrier's mass is the harmonic mean over directions.", "The distance to the next band is the least at one k-point, among the states within 0.1 eV of the edge.", "Values are capped at 50 mₑ. A heavier mass is only rough, and the interpolation's noise can make it far too light.", "The remaining notes are on the crystal's structure and ground state.", "The gap in r²SCAN is typically 20 to 30% too narrow, by our tests."], "structure": {"cell": {"a": 5.572, "c": 40.297}, "sites": [["Ba", "3a", 0, 0, 0], ["Ba", "3a", 0, 0, 0.4492], ["La", "3a", 0, 0, 0.1752], ["La", "3a", 0, 0, 0.2725], ["La", "3a", 0, 0, 0.7225], ["La", "3a", 0, 0, 0.8988], ["Ti", "3a", 0, 0, 0.087], ["Ti", "3a", 0, 0, 0.3617], ["Ti", "3a", 0, 0, 0.5371], ["Ti", "3a", 0, 0, 0.6347], ["Ti", "3a", 0, 0, 0.8111], ["O", "9b", 0.1602, 0.8398, 0.2241], ["O", "9b", 0.166, 0.834, 0.0597], ["O", "9b", 0.1664, 0.8336, 0.7821], ["O", "9b", 0.167, 0.833, 0.6134], ["O", "9b", 0.1682, 0.8318, 0.3379], ["O", "9b", 0.1703, 0.8297, 0.5055]], "relaxed_in": "r²SCAN", "starting_structure": "a calculated one from the Materials Project"}, "values": {"electron_mass_mₑ": 2.2, "electron_masses_by_direction_mₑ": {"in the ab plane": 1.5, "along c": "over 50"}, "electron_density_of_states_mass_mₑ": 5.6, "effective_density_of_conduction_states_at_300_K_per_cm3": 3.3e+20, "conduction_bottom_at": "Γ", "distance_to_the_next_conduction_band_eV": 0.0, "hole_mass_mₑ": 3.5, "hole_masses_by_direction_mₑ": {"in the ab plane": 3.5, "along c": 3.5}, "hole_density_of_states_mass_mₑ": 6.1, "effective_density_of_valence_states_at_300_K_per_cm3": 3.8e+20, "valence_top_at": "Γ", "distance_to_the_next_valence_band_eV": 0.0}, "ground_state": {"method": "r²SCAN", "program": "dft", "energy_above_hull_meV_per_atom": 54, "magnetic_order": "none"}, "notes_on_the_results": {"notes": ["Electrons, whose edge lies at Γ: 1.50 mₑ in the ab plane and 420 along c, with a harmonic mean of 2.24. Their density-of-states mass, with all bands and valleys, is 5.60 mₑ. Two bands meet at the edge, to within 5 meV."]}, "run_times": {"this_property": ["r²SCAN single point with band energies, 6 runs (29 atoms, 32 k-points): from 10 s (bands at 21 k-points) to 2.2 min (bands at 320 k-points) on 16 vCPUs, summing to 6.4 min.", "BoltzTraP2, band interpolation and Boltzmann transport (29 atoms, 15 bands, 515 irreducible k-points): 17 s on 4 vCPUs (AMD EPYC).", "Together these used 1.7 vCPU-hours."]}}